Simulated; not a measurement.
{"formula": "ScGa2", "space_group": "I4_1/amd", "property": "relaxed structure and formation energy", "method": {"name": "r²SCAN", "program": "dft", "known_error": "On alloys and other crystals with few anions or none in our tests, it missed measured formation enthalpies by 0.05 eV per atom and volumes by 1.5% on average. Its competing phases and elements may have used any of our builds. Put on one zero, their energies agreed within 0.13 meV per atom in nine of ten, but about one magnetic run in fifty ended in another state."}, "notes": ["A learned potential took the relaxation's first steps, and DFT finished it. No distortion of lower symmetry was looked for, except any that an order of spins or orbitals brings, so the crystal may be unstable against one.", "The hull is built from a list of measured and predicted phases of these elements, in the same method. Most of those were relaxed by a learned potential and then loosely by DFT, which in a few left the potential's cell as it was.", "In our tests the cohesive energies of 22 transition metals missed by 0.4 eV per atom on average, and a compound carries its elements' errors in proportion.", "The states at the Fermi level are averaged over about 0.1 eV.", "A label such as Ga1 counts that element's sites, in the structure's order.", "The formation energy is relative to hcp Sc (ferromagnetic in r²SCAN, unlike the real metal; the moments lower that metal by about 40 meV per Sc atom) and α-Ga."], "structure": {"origin_choice": 2, "cell": {"a": 4.079, "c": 25.552}, "sites": [["Sc", "8e", 0, 0.25, 0.299], ["Ga", "8e", 0, 0.25, 0.1236], ["Ga", "8e", 0, 0.25, 0.7861]], "relaxed_in": "r²SCAN", "before_relaxation": {"source": "a calculated one from the Alexandria database", "space_group": "I4_1/amd", "origin_choice": 2, "cell": {"a": 4.117, "c": 25.597}, "sites": [["Sc", "8e", 0, 0.25, 0.2985], ["Ga", "8e", 0, 0.25, 0.1241], ["Ga", "8e", 0, 0.25, 0.7864]]}}, "values": {"formation_energy_eV_per_atom": -0.564, "energy_above_hull_meV_per_atom": 60, "cohesive_energy_eV_per_atom": 3.8, "band_gap_eV": 0.0, "states_at_fermi_level_per_eV_per_atom": 0.52, "unenhanced_sommerfeld_coefficient_mJ_per_K2_per_mol_of_atoms": 1.24, "density_g_per_cm3": 5.76, "volume_Å3_per_atom": 17.72, "magnetic_order": "none", "dimensions_of_bonding": 3, "is_polar": false, "nearest_neighbours_Å": {"Ga–Ga": 2.75, "Sc–Ga": 2.79}, "neighbours": {"Sc": "10 Ga at 2.79 to 2.98 Å and 2 Sc at 3.23 Å [cuboctahedron]", "Ga1": "4 Sc (2 at 2.79 and 2 at 2.84 Å) and 8 Ga (4 at 2.89, 2 at 3.03 and 2 at 3.08 Å) [cuboctahedron]", "Ga2": "6 Ga (2 at 2.75, 2 at 3.03 and 2 at 3.08 Å) and 6 Sc (4 at 2.90 and 2 at 2.98 Å) [cuboctahedron]"}, "lowest_mixture_of_other_formulas": [{"formula": "Sc3Ga5", "space_group": "Pnma", "share_of_atoms": 0.667, "formation_energy_eV_per_atom": -0.655, "structure_is_from": "the Materials Project"}, {"formula": "ScGa3", "space_group": "Pm-3m", "share_of_atoms": 0.333, "formation_energy_eV_per_atom": -0.513, "structure_is_from": "the Materials Project"}], "energy_above_that_mixture_meV_per_atom": 43}, "measured": ["Measured on ScGa2 (Imma): volume 18.06 Å³/atom (diffraction)."], "notes_on_the_results": {"notes": ["The crystal lies 60 meV per atom above another structure of this formula, a measured one (COD 1523235) in space group Imma. That structure has a formation energy of −0.624 eV per atom and 17.7 Å³ per atom, and is listed with 6 atoms in its primitive cell. On its own mesh of k-points, that structure's gap is zero in r²SCAN.", "No lower state came from starting with parallel or opposed spins."]}, "run_times": {"relaxation_and_ground_state": ["The learned potential PET-MAD, first guess at the structure, which DFT may not use (12 atoms): 9 s on 4 vCPUs (AMD EPYC).", "r²SCAN single point, 9 runs (12 atoms): from 8 s (144 k-points, light settings) to 21 s (144 k-points, spin-polarised, light settings) on 4 vCPUs (Intel Xeon), summing to 2.4 min.", "r²SCAN single point, 2 runs (24 atoms, 72 k-points, spin-polarised, light settings): 17 to 19 s each on 16 vCPUs (Intel Xeon).", "r²SCAN relaxation, 2 runs (12 atoms): 15 s (243 k-points, 5 steps) and 17 s (400 k-points, 4 steps) on 16 vCPUs (Intel Xeon).", "r²SCAN single point with band energies (12 atoms, 200 k-points, bands at 106 k-points): 18 s on 16 vCPUs (Intel Xeon).", "Together these used 33 vCPU-minutes."]}}